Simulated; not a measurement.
{"formula": "C18H12Br5Fe2N6S6", "space_group": "R3", "property": "effective masses", "method": {"name": "r²SCAN+rVV10 without spin–orbit coupling or phonons, as the bare bands' conductivity masses, averaged over each edge's carriers at 300 K", "program": "The DFT code and BoltzTraP2 26.3.1"}, "notes": ["A carrier's mass is the harmonic mean over directions.", "The distance to the next band is the least at one k-point, among the states within 0.1 eV of the edge.", "A density-of-states mass is that of one band with both spins which would hold as many carriers.", "The moments are held in their order, which a real crystal may have lost at 300 K. Another order, even of nearly the same energy, can halve or double a heavy mass.", "Values are capped at 50 mₑ. A heavier mass is only rough, and the interpolation's noise can make it far too light.", "Coordinates of k are in the reciprocal axes of the conventional cell.", "The remaining notes are on the crystal's structure and ground state.", "Without a U, the gap in r²SCAN+rVV10 of a compound with moments on an open d shell can be several times too narrow.", "r²SCAN+rVV10 can choose the wrong magnetic order, or give one to a crystal that really has none."], "caution": "Some of these results are doubtful; see the notes after them.", "structure": {"cell": {"a": 11.999, "c": 17.601}, "sites": [["Fe", "3a", 0, 0, 0.0009], ["Fe", "3a", 0, 0, 0.3571], ["C", "9b", 0.0038, 0.1733, 0.4819], ["C", "9b", 0.0446, 0.7085, 0.2706], ["C", "9b", 0.055, 0.8045, 0.3171], ["C", "9b", 0.066, 0.5402, 0.0527], ["C", "9b", 0.1702, 0.3745, 0.4276], ["C", "9b", 0.195, 0.1126, 0.232], ["N", "9b", 0.0449, 0.1531, 0.4171], ["N", "9b", 0.1417, 0.1233, 0.2948], ["H", "9b", 0.0145, 0.7728, 0.6104], ["H", "9b", 0.165, 0.0671, 0.5174], ["H", "9b", 0.1665, 0.0228, 0.2032], ["H", "9b", 0.1929, 0.098, 0.7474], ["S", "9b", 0.0019, 0.4146, 0.1751], ["S", "9b", 0.0779, 0.7243, 0.864], ["Br", "3a", 0, 0, 0.6458], ["Br", "3a", 0, 0, 0.8677], ["Br", "9b", 0.0399, 0.2021, 0.0426]], "relaxed_in": "r²SCAN+rVV10", "starting_structure": "a measured one from the Crystallography Open Database"}, "values": {"electron_mass_mₑ": "over 50", "electron_masses_by_direction_mₑ": {"in the ab plane": "over 50", "along c": "over 50"}, "electron_density_of_states_mass_mₑ": 18, "effective_density_of_conduction_states_at_300_K_per_cm3": 2e+21, "conduction_bottom_at": "zone-boundary point k = (0.5, 0, 0.5)", "distance_to_the_next_conduction_band_of_its_spin_eV": 0.0, "distance_to_the_conduction_bottom_of_the_other_spin_eV": 1.54, "hole_mass_mₑ": "over 50", "hole_masses_by_direction_mₑ": {"in the ab plane": "over 50", "along c": "over 50"}, "hole_density_of_states_mass_mₑ": 19, "effective_density_of_valence_states_at_300_K_per_cm3": 2.2e+21, "valence_top_at": "Γ", "distance_to_the_next_valence_band_of_its_spin_eV": 0.03, "distance_to_the_valence_top_of_the_other_spin_eV": 0.01}, "ground_state": {"method": "r²SCAN+rVV10", "program": "dft", "energy_above_hull_meV_per_atom": 238, "magnetic_order": "ferromagnetic", "kind_of_order_is_decided_in_this_method": false}, "notes_on_the_results": {"notes": ["Electrons, whose edge lies at the zone-boundary point k = (0.5, 0, 0.5): 810 mₑ in the ab plane and 460 along c, with a harmonic mean of 650. Their density-of-states mass, that of one band with both spins which would hold as many carriers as all their valleys do, is 18.4 mₑ. At the edge's own wavevector, the next band of its spin lies 0.01 eV higher. Among the states within 0.1 eV of the edge, that vertical distance falls to zero. The other spin's edge lies about 1.54 eV higher.", "The valence band comes within 0.02 eV of its top at the zone-boundary point k = (0.5, 0, 0.5) too.", "Holes, whose edge lies at Γ: 260 mₑ in the ab plane and 200 along c, with a harmonic mean of 230. Their band comes within 0.02 eV of that edge at the zone-boundary point k = (0.5, 0, 0.5), where the gap counts as direct. Their density-of-states mass, that of one band with both spins which would hold as many carriers as all their valleys do, is 19.5 mₑ. At the edge's own wavevector, the next band of its spin lies 0.05 eV lower. Among the states within 0.1 eV of the edge, that vertical distance falls to about 0.03 eV. The other spin's edge lies about 0.01 eV lower.", "The gap of these bands, 0.78 eV, is well under HSE06's, 2.41, but HSE06 can overstate the gaps of such compounds, so either may be the nearer.", "A check of the slopes at some points suggests that the interpolation makes the electrons about 13% too heavy.", "A check of the slopes at some points suggests that the interpolation makes the holes about 9% too heavy.", "The remaining notes are on the crystal's structure and ground state.", "The magnetic order is undecided, since the lowest states are too close to rank with confidence. The spins lie 9.1 Å or more apart and hardly couple, so they would be paramagnetic at all but the lowest temperatures."], "on_the_method": {"known_error": "We have no test on magnets or on crystals of molecules or on bands as narrow as its electrons' and holes', whose masses depend strongly on the functional, and whose real carriers often hop as small polarons."}}, "run_times": {"this_property": ["r²SCAN+rVV10 single point with band energies, 4 runs (49 atoms, 4×4×4 k-mesh, spin-polarised): from 41 s (bands at 28 k-points) to 11 min (bands at 320 k-points) on 16 vCPUs, summing to 22 min.", "BoltzTraP2, band interpolation and Boltzmann transport (49 atoms, 11 bands, 15 irreducible k-points): 3 s on 4 vCPUs (AMD EPYC).", "Together these used 6.0 vCPU-hours."]}}